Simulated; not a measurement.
{"formula": "La4Zr3O12", "space_group": "P1", "property": "spin–orbit splittings at the band edges", "method": {"name": "r²SCAN with spin–orbit coupling", "program": "dft", "known_error": "In our tests on 11 semiconductors with no atom heavier than tellurium, r²SCAN's split-off energies were typically 5% under the measured ones (in Carrier and Wei, arXiv:cond-mat/0403409), while its gaps are usually too narrow, and its spin splittings have had only one test against measurement (Sakano et al., arXiv:1205.3005)."}, "notes": ["The bands, and so the gap, were made self-consistent with spin–orbit coupling, with no atom moved.", "Coordinates of k are in the reciprocal axes of the conventional cell.", "The remaining notes are on the crystal's structure and ground state.", "The gap in r²SCAN is typically 20 to 30% too narrow, by our tests."], "values": {"r²SCAN_gap_without_the_coupling_eV": 4.38, "r²SCAN_gap_with_the_coupling_eV": 4.37, "valence_top_at": "near k = (−0.35, 0.21, 0.06)", "conduction_bottom_at": "zone-boundary point k = (−0.5, 0.5, 0.5)", "valence_spin_splitting_meV": 23, "conduction_spin_splitting_meV": 0, "conduction_spin_splitting_coefficient_α_eV_Å": "under 0.05"}, "structure": {"cell": {"a": 6.622, "b": 6.635, "c": 6.638, "alpha": 98.03, "beta": 98.81, "gamma": 100.44}, "sites": [["La", "1a", 0, 0, 0], ["La", "1a", 0.0981, 0.2662, 0.5671], ["La", "1a", 0.4024, 0.788, 0.7201], ["La", "1a", 0.5629, 0.0938, 0.2636], ["Zr", "1a", 0.3245, 0.5352, 0.1561], ["Zr", "1a", 0.7177, 0.4068, 0.8758], ["Zr", "1a", 0.8445, 0.7008, 0.4631], ["O", "1a", 0.023, 0.3791, 0.9584], ["O", "1a", 0.1016, 0.9446, 0.6737], ["O", "1a", 0.1052, 0.5824, 0.4159], ["O", "1a", 0.275, 0.2513, 0.2676], ["O", "1a", 0.2855, 0.81, 0.0546], ["O", "1a", 0.3974, 0.4544, 0.8392], ["O", "1a", 0.5244, 0.7588, 0.4076], ["O", "1a", 0.6384, 0.0971, 0.9184], ["O", "1a", 0.663, 0.4872, 0.1846], ["O", "1a", 0.7522, 0.3183, 0.5696], ["O", "1a", 0.7701, 0.6994, 0.7692], ["O", "1a", 0.8801, 0.9529, 0.3097]], "relaxed_in": "r²SCAN", "starting_structure": "a guess, made by putting other elements into another crystal's structure, and relaxing or resizing it with learned potentials"}, "ground_state": {"method": "r²SCAN", "program": "dft", "energy_above_hull_meV_per_atom": 65, "magnetic_order": "none"}, "notes_on_the_results": {"notes": ["Without the coupling, neither edge is a threefold level that lies clear of the other bands, so no split-off energy is given.", "Spins at the valence edge: the band's two branches lie 23 meV apart, with their spins roughly along [0 0 1]. The edge is a valley away from the k-points at which time reversal makes them meet, so it has no linear coefficient. Of such points the band comes nearest to the edge at the zone-boundary point k = (0.5, 0, 0), 11 meV lower, near which its branches part by 2αk, with α of 0.06 eV Å roughly across [1 0 1] and next to nothing along it.", "Spins at the conduction edge: the band's two branches lie within 1 meV of each other. Near the zone-boundary point k = (−0.5, 0.5, 0.5) they have no splitting that is linear in k, or one with a coefficient under 0.05 eV Å.", "The remaining notes are on the crystal's structure and ground state.", "Another structure of this formula, one built by analogy with a form of Y₄Zr₃O₁₂, in space group P-1, lies 24 meV per atom below the crystal."]}, "run_times": {"this_property": ["r²SCAN+SOC single point with band energies (19 atoms, 36 k-points, with a search for the band edges over many further k-points): 1.7 min on 16 vCPUs (AMD EPYC)."]}}